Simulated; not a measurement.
{"formula": "V2CrRu3", "space_group": "Cmmm", "property": "orbital make-up of the electronic states", "method": {"name": "r²SCAN, with Löwdin's projections of the states", "program": "our DFT code", "known_error": "In our tests on 61 crystals, our DFT code and VASP agreed within 0.05 eV on a centre and 1 point on a share nine times in ten, but another choice of orbitals often changes a share by 10 to 60% of itself, and typically moves a centre by 0.1 eV, or by 0.3 for an early metal's d and 0.7 for a metal's p."}, "notes": ["Our DFT code projects the states on free atoms' orbitals, made orthogonal by Löwdin's method, and our own script averages over energy, so counts and shares are approximate.", "A shell's centre is the mean energy of the middle 80% of its filled states, over all its element's atoms, and its marks are the means around their 10% and 90% points. Its count includes its share of the bonds, so a formally empty shell has one too.", "Energies are from the Fermi level, and states are counted down to −12 eV, or −17 for V 3d and Cr 3d. A shell may have gaps between its marks, so its centre is a mean and needn't be a level. Weight in a distant band can pull a mark far out, and the centre too.", "Densities of states are of both spins, and are converged to about 5%, except beside narrow peaks and in dips. Those at the Fermi level are averaged over about 0.1 eV, so beside a steep edge they take in its tail.", "The rest of the states lies in shells that aren't named, such as most elements' outer s, or in no orbital, as between the atoms. Most metals' empty p shells aren't projected on, so their neighbours' counts and shares take in part of that weight.", "The remaining notes are on the crystal's structure and ground state.", "r²SCAN puts the magnetic metals Cr, Fe and Co too low in energy beside many of their compounds, so one that has been made can seem unstable, most of all where that element is among its competing phases.", "r²SCAN can give a metal moments that are too large, or that the real one lacks, and can choose the wrong order."], "values": {"filled_shells": {"V 3d": {"electrons_per_atom": 3.8, "centre_eV": -2.82, "lower_mark_eV": -4.9, "upper_mark_eV": -0.5}, "Cr 3d": {"electrons_per_atom": 4.9, "centre_eV": -2.25, "lower_mark_eV": -4.7, "upper_mark_eV": -0.3}, "Ru 4d": {"electrons_per_atom": 7.3, "centre_eV": -3.37, "lower_mark_eV": -5.1, "upper_mark_eV": -1.3}}, "states_at_the_fermi_level_per_eV_per_atom": 0.83, "mean_states_per_eV_per_atom_in_ranges_from_the_fermi_level": {"−1.5 to 0 eV": 0.75, "−0.3 to 0 eV": 0.79, "0 to 0.3 eV": 0.84, "0 to 1.5 eV": 1.62}, "shares_at_the_fermi_level_percent": {"V 3d": 36, "Ru 4d": 31, "Cr 3d": 26, "the rest": 7}, "states_at_the_fermi_level_per_eV_per_atom_of_its_element": {"V 3d": 0.89, "Cr 3d": 1.28, "Ru 4d": 0.52}}, "structure": {"cell": {"a": 4.249, "b": 12.624, "c": 3.003}, "sites": [["V", "4i", 0, 0.3379, 0], ["Cr", "2a", 0, 0, 0], ["Ru", "2c", 0.5, 0, 0.5], ["Ru", "4j", 0, 0.1721, 0.5]], "relaxed_in": "r²SCAN", "starting_structure": "a calculated one from the Alexandria database"}, "ground_state": {"method": "r²SCAN", "program": "our DFT code", "energy_above_hull_meV_per_atom": 48, "magnetic_order": "ferromagnetic"}, "notes_on_the_results": {"notes": ["Within 1.5 eV of the Fermi level the density of states, per eV and atom and averaged over about 0.1 eV, is highest (2.29) at +0.75 eV. Within 1.5 eV of the Fermi level it is lowest (0.55) at −1.00 eV."]}, "run_times": {"this_property": ["Our DFT code, r²SCAN single point with density of states (6 atoms, 972 k-points, 5,632-point k-mesh for the density of states, spin-polarised): 49 s on 16 vCPUs (AMD EPYC)."]}}